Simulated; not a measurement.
{"formula": "FrY(BH4)4", "space_group": "I4_1/a", "property": "spin–orbit splittings at the band edges", "method": {"name": "r²SCAN with spin–orbit coupling", "program": "dft", "known_error": "In our tests on 11 semiconductors with no atom heavier than tellurium, r²SCAN's split-off energies were typically 5% under the measured ones (in Carrier and Wei, arXiv:cond-mat/0403409), while its gaps are usually too narrow, and its spin splittings have had only one test against measurement (Sakano et al., arXiv:1205.3005)."}, "notes": ["The bands, and so the gap, were made self-consistent with spin–orbit coupling, with no atom moved.", "The crystal has an inversion, which with time reversal keeps every level twofold, so no band's spins are split.", "Coordinates of k are in the reciprocal axes of the conventional cell.", "The remaining notes are on the crystal's structure and ground state.", "Nearly all the compounds of Fr from which the hull is built are copies of like elements' compounds, so a missing competing phase is likelier than usual.", "The gap in r²SCAN is typically 20 to 30% too narrow, by our tests."], "values": {"r²SCAN_gap_without_the_coupling_eV": 6.59, "r²SCAN_gap_with_the_coupling_eV": 6.58, "valence_top_at": "near k = (0.22, 0.1, 0.01)", "conduction_bottom_at": "near k = (0.17, 0.04, 1)", "valence_spin_splitting_meV": 0, "valence_spin_splitting_coefficient_α_eV_Å": 0, "conduction_spin_splitting_meV": 0, "conduction_spin_splitting_coefficient_α_eV_Å": 0}, "structure": {"origin_choice": 2, "cell": {"a": 7.598, "c": 19.006}, "sites": [["Fr", "4a", 0, 0.25, 0.125], ["Y", "4b", 0, 0.25, 0.625], ["B", "16f", 0.1091, -0.0015, 0.6954], ["H", "16f", 0.0458, 0.4681, 0.7091], ["H", "16f", 0.1156, 0.4678, 0.3684], ["H", "16f", 0.1159, 0.4446, 0.5444], ["H", "16f", 0.1277, 0.0849, 0.9792]], "relaxed_in": "r²SCAN", "starting_structure": "a guess, made by putting other elements into another crystal's structure, with its cell estimated from like compounds, by learned potentials and a fit to DFT's volumes"}, "ground_state": {"method": "r²SCAN", "program": "dft", "energy_above_hull_meV_per_atom": 0, "magnetic_order": "none"}, "notes_on_the_results": {"notes": ["Without the coupling, neither edge is a threefold level that lies clear of the other bands, so no split-off energy is given."]}, "run_times": {"this_property": ["r²SCAN+SOC single point with band energies (44 atoms, 3×3×3 k-mesh, with a search for the band edges over many further k-points): 9.7 min on 16 vCPUs (Intel Xeon)."]}}